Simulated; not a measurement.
{"formula": "ZrMn6Ge6", "space_group": "P6/mmm", "property": "shifts of the vibrations at Γ with pressure", "method": {"name": "harmonic modes at Γ, from force constants by displacements in r²SCAN, in cells with 2% less and more volume, with the shape and atoms relaxed, in the same magnetic order", "program": "The DFT code, with our own scripts for the modes and their slopes", "known_error": "In our only test on a metal, Sb, the slope was nearly twice the measured one, while in 14 insulators without moments, half of 62 measured slopes, all under 10 cm⁻¹ per GPa, were met within 0.4."}, "notes": ["A Grüneisen parameter is −d ln ν/d ln V, and a slope is that times the frequency over the bulk modulus, both at zero pressure and 0 K.", "In our tests, two codes' Grüneisen parameters differed by up to 0.15 for lines above 170 cm⁻¹, and mostly by up to 0.4 for those from 90 to 150, and none under 90 was compared. For a line near 90 cm⁻¹ that pressure softens fast, they were −5.9 and −4.4.", "In our tests on 20 non-magnetic metals in r²SCAN, 1.5 times the k-points along each axis changed the highest line's Grüneisen parameter by 3% or less in 18, and by 10 and 14% in the other two.", "The k-points can move a metal's low modes far: in our tests a denser mesh raised one by half in one metal, and made a large imaginary one real in another.", "The remaining notes are on the crystal's structure and ground state.", "r²SCAN can give a metal moments that are too large, or that the real one lacks, and can choose the wrong order."], "caution": "Some of these results are doubtful; see the notes after them.", "values": {"highest_mode_slope_cm-1_per_GPa": 4.9, "highest_mode_gruneisen_parameter": 1.99, "least_gruneisen_parameter_of_modes_from_50_cm-1": 0.91, "modes": [{"frequency_cm-1": 105, "symmetry": "E1u", "allowed_in": "infrared", "gruneisen_parameter": 1.7, "slope_cm-1_per_GPa": 1.3, "kinetic_energy_and_motion": "Ge 65%, Zr 34%"}, {"frequency_cm-1": 122, "symmetry": "E1g", "allowed_in": "Raman", "gruneisen_parameter": 1.1, "slope_cm-1_per_GPa": 0.9, "kinetic_energy_and_motion": "Ge 54%, Mn 46%"}, {"frequency_cm-1": 126, "symmetry": "E2g", "allowed_in": "Raman", "gruneisen_parameter": 1.8, "slope_cm-1_per_GPa": 1.6, "kinetic_energy_and_motion": "Ge 83%, Mn 17%; stretches Ge–Ge"}, {"frequency_cm-1": 126, "symmetry": "A2u", "allowed_in": "infrared", "gruneisen_parameter": 1.2, "slope_cm-1_per_GPa": 1.0, "kinetic_energy_and_motion": "Ge 54%, Zr 33%"}, {"frequency_cm-1": 147, "symmetry": "E1u", "allowed_in": "infrared", "gruneisen_parameter": 1.4, "slope_cm-1_per_GPa": 1.5, "kinetic_energy_and_motion": "Ge 81%"}, {"frequency_cm-1": 167, "symmetry": "E2g", "allowed_in": "Raman", "gruneisen_parameter": 2.0, "slope_cm-1_per_GPa": 2.3, "kinetic_energy_and_motion": "Ge 96%; stretches Ge–Ge"}, {"frequency_cm-1": 183, "symmetry": "E1g", "allowed_in": "Raman", "gruneisen_parameter": 1.95, "slope_cm-1_per_GPa": 2.5, "kinetic_energy_and_motion": "Mn 55%, Ge 45%; stretches Mn–Ge"}, {"frequency_cm-1": 188, "symmetry": "E1u", "allowed_in": "infrared", "gruneisen_parameter": 1.95, "slope_cm-1_per_GPa": 2.6, "kinetic_energy_and_motion": "Ge 40%, Mn 33%, Zr 27%"}, {"frequency_cm-1": 196, "symmetry": "B2g", "allowed_in": "neither Raman nor infrared", "gruneisen_parameter": 0.93, "slope_cm-1_per_GPa": 1.3, "kinetic_energy_and_motion": "Mn 100%"}, {"frequency_cm-1": 198, "symmetry": "B1u", "allowed_in": "neither Raman nor infrared", "gruneisen_parameter": 0.91, "slope_cm-1_per_GPa": 1.3, "kinetic_energy_and_motion": "Mn 100%"}, {"frequency_cm-1": 199, "symmetry": "E1u", "allowed_in": "infrared", "gruneisen_parameter": 1.96, "slope_cm-1_per_GPa": 2.7, "kinetic_energy_and_motion": "Ge 58%, Zr 23%, Mn 19%"}, {"frequency_cm-1": 206, "symmetry": "B1g", "allowed_in": "neither Raman nor infrared", "gruneisen_parameter": 1.31, "slope_cm-1_per_GPa": 1.9, "kinetic_energy_and_motion": "Ge 79%, Mn 21%"}, {"frequency_cm-1": 214, "symmetry": "A1g", "allowed_in": "Raman", "gruneisen_parameter": 2.08, "slope_cm-1_per_GPa": 3.1, "kinetic_energy_and_motion": "Ge 98%; stretches Ge–Ge"}, {"frequency_cm-1": 217, "symmetry": "A2u", "allowed_in": "infrared", "gruneisen_parameter": 2.22, "slope_cm-1_per_GPa": 3.4, "kinetic_energy_and_motion": "Ge 97%; stretches Mn–Ge"}, {"frequency_cm-1": 226, "symmetry": "E2u", "allowed_in": "neither Raman nor infrared", "gruneisen_parameter": 1.71, "slope_cm-1_per_GPa": 2.7, "kinetic_energy_and_motion": "Mn 100%; stretches Mn–Ge"}, {"frequency_cm-1": 230, "symmetry": "A2u", "allowed_in": "infrared", "gruneisen_parameter": 1.26, "slope_cm-1_per_GPa": 2.0, "kinetic_energy_and_motion": "Zr 54%, Ge 46%"}, {"frequency_cm-1": 237, "symmetry": "B1g", "allowed_in": "neither Raman nor infrared", "gruneisen_parameter": 1.66, "slope_cm-1_per_GPa": 2.8, "kinetic_energy_and_motion": "Ge 100%; stretches Mn–Ge"}, {"frequency_cm-1": 244, "symmetry": "A1g", "allowed_in": "Raman", "gruneisen_parameter": 1.95, "slope_cm-1_per_GPa": 3.3, "kinetic_energy_and_motion": "Mn 98%; stretches Mn–Ge"}, {"frequency_cm-1": 285, "symmetry": "E2g", "allowed_in": "Raman", "gruneisen_parameter": 1.59, "slope_cm-1_per_GPa": 3.2, "kinetic_energy_and_motion": "Mn 79%, Ge 21%; stretches Mn–Ge"}, {"frequency_cm-1": 287, "symmetry": "E1g", "allowed_in": "Raman", "gruneisen_parameter": 1.75, "slope_cm-1_per_GPa": 3.5, "kinetic_energy_and_motion": "Mn 98%"}, {"frequency_cm-1": 290, "symmetry": "E1u", "allowed_in": "infrared", "gruneisen_parameter": 1.79, "slope_cm-1_per_GPa": 3.6, "kinetic_energy_and_motion": "Mn 95%; stretches Mn–Ge"}, {"frequency_cm-1": 313, "symmetry": "A2u", "allowed_in": "infrared", "gruneisen_parameter": 1.74, "slope_cm-1_per_GPa": 3.8, "kinetic_energy_and_motion": "Ge 52%, Mn 48%; stretches Mn–Ge"}, {"frequency_cm-1": 331, "symmetry": "B2u", "allowed_in": "neither Raman nor infrared", "gruneisen_parameter": 1.96, "slope_cm-1_per_GPa": 4.5, "kinetic_energy_and_motion": "Mn 100%"}, {"frequency_cm-1": 354, "symmetry": "B1g", "allowed_in": "neither Raman nor infrared", "gruneisen_parameter": 1.99, "slope_cm-1_per_GPa": 4.9, "kinetic_energy_and_motion": "Mn 79%, Ge 21%; stretches Mn–Ge"}], "bulk_modulus_GPa": 143, "percent_change_of_axes_for_1_percent_of_volume": {"a": 0.35, "c": 0.29}}, "structure": {"cell": {"a": 5.104, "c": 8.147}, "sites": [["Zr", "1a", 0, 0, 0], ["Mn", "6i", 0.5, 0, 0.2499], ["Ge", "2c", "1/3", "2/3", 0], ["Ge", "2d", "1/3", "2/3", 0.5], ["Ge", "2e", 0, 0, 0.3393]], "relaxed_in": "r²SCAN", "starting_structure": "a measured one from the Crystallography Open Database"}, "ground_state": {"method": "r²SCAN", "program": "dft", "energy_above_hull_meV_per_atom": 4, "magnetic_order": "antiferromagnetic"}, "notes_on_the_results": {"notes": ["If it's really a metal, free electrons largely hide the infrared lines.", "A separate calculation of its harmonic spectrum, by frozen waves, found no imaginary mode at its own wavevectors."]}, "run_times": {"this_property": ["r²SCAN relaxation in a fixed cell, 5 runs (26 atoms, 300 k-points, spin-polarised): from 36 s (2 steps) to 58 s (3 steps) on 16 vCPUs (AMD EPYC), summing to 3.5 min.", "r²SCAN finite-difference Γ-point phonons with their ground state, 3 runs (26 atoms, 300 k-points, spin-polarised): 53 to 68 min each on 16 vCPUs (AMD EPYC), summing to 2.9 h.", "Together these used 48 vCPU-hours."]}}